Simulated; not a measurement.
{"formula": "Bi6ZrO12", "space_group": "R-3", "property": "plasma frequency and Fermi velocity", "method": {"name": "r²SCAN", "program": "The DFT code and BoltzTraP2 26.3.1", "known_error": "In our tests on 28 metals, its plasma frequencies missed the measured ones by 13% in the median and were mostly too high, most of all in the magnets Fe and FeSn, at 1.7 and 2.6 times the measured."}, "notes": ["BoltzTraP2 interpolated the bands from 3102 irreducible k-points. The sums over the Fermi surface are at 300 K, without spin–orbit coupling. The plasma frequency is Drude's, unscreened. All electrons are taken to have one mean free path λ, which isn't calculated. Correlations that make electrons heavier are left out.", "These are the figures of the magnetic order that is given, and can change much with that order.", "The remaining notes are on the crystal's structure and ground state.", "Without a U, r²SCAN can turn an insulating oxide or halide with moments into a metal.", "r²SCAN can give a metal moments that are too large, or that the real one lacks, and can choose the wrong order."], "caution": "The crystal's structure or ground state is in some doubt; see the notes after the results.", "values": {"plasma_frequency_eV": 1.05, "rms_fermi_velocity_1e5_m_per_s": 1.41, "resistivity_times_mean_free_path_1e-16_ohm_m2": 67.2, "lowest_plasma_frequency_eV": 0.56, "highest_plasma_frequency_eV": 1.23, "resistivity_times_mean_free_path_along_best_axis_1e-16_ohm_m2": 50.5, "resistivity_times_mean_free_path_along_worst_axis_1e-16_ohm_m2": 198, "spin_polarisation_of_current_percent": -90}, "structure": {"cell": {"a": 10.237, "c": 9.611}, "sites": [["Bi", "18f", 0.0451, 0.2464, 0.6649], ["Zr", "3a", 0, 0, 0], ["O", "18f", 0.0395, 0.1898, 0.8827], ["O", "18f", 0.0378, 0.2056, 0.3824]], "relaxed_in": "r²SCAN", "starting_structure": "a calculated one from the Alexandria database"}, "ground_state": {"method": "r²SCAN", "program": "dft", "energy_above_hull_meV_per_atom": 91, "magnetic_order": "ferromagnetic", "kind_of_order_is_decided_in_this_method": false}, "notes_on_the_results": {"notes": ["The plasma frequency is 1.23 eV in the ab plane and 0.56 along c, with a root mean square of 1.05.", "The resistivity times λ is 50.5 × 10⁻¹⁶ Ω m² in the ab plane and 198 along c, with a harmonic mean of 67.2.", "The mean plasma frequency is 0.23 eV for the majority spin and 1.03 eV for the minority spin, which add in squares. In these sums the two spins have 0.04 and 0.29 states per eV and atom, with root-mean-square velocities of 0.90 and 1.46 × 10⁵ m/s. With one relaxation time, the current's spin polarisation is 90%, in favour of the minority spin.", "The remaining notes are on the crystal's structure and ground state.", "The magnetic order is undecided, since the lowest states are too close to rank with confidence.", "The ground state's Fermi level lies about 0.3 eV below a gap of about 3.1 eV, with 2 holes between them for every 19 atoms.", "By the formula's charges, its Bi has a partly filled s shell, so in the real crystal those ions may split into two valences, and have no moments. In our tests the lowest forms of BaBiO₃, SrBiO₃ and BiO₂ had two Bi sites and no moments."]}, "run_times": {"this_property": ["r²SCAN single point with band energies, 15 runs (19 atoms, 320 k-points, spin-polarised): from 25 s (bands at 50 k-points) to 92 s (bands at 537 k-points) on 16 vCPUs, summing to 16 min.", "BoltzTraP2, band interpolation and Boltzmann transport, 5 runs (19 atoms, 9 bands): from 4 s (50 irreducible k-points) to 56 s (3,102 irreducible k-points) on 4 vCPUs (AMD EPYC), summing to 77 s.", "Together these used 4.4 vCPU-hours."]}}